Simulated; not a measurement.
{"title": "Electromigration barriers: the Lu vacancy on Al3Lu(100)", "crystal": {"formula": "Al3Lu", "structure": "L12", "space group": "Pm-3m (221)", "r²SCAN conventional cell's edges in Å, and its angles": [4.16, 4.16, 4.16, 90.0, 90.0, 90.0]}, "face": "An ideal cut, bare and relaxed, with no search for a reconstruction or segregation. It has Al and Lu outermost. Of this plane's 2 ideal cuts it's the lowest in r²SCAN, at the exact composition. Those cuts are all between whole layers. A face with only part of its top layer wasn't among them, and can be lower.", "method": "Plane-wave PAW DFT, in a periodic slab of 80 atoms, 8.5 Å thick, with its lowest layers held, about 15 Å of vacuum and a dipole correction, at the perfect crystal's lattice at 0 K, with no spin–orbit coupling or zero-point energy. The learned potential PET-MAD proposed the starting structures, and gives none of the values. Structures and vibrations are r²SCAN's, without spin, with 0.25 eV of Gaussian smearing and k-points about 0.19 Å⁻¹ apart. Energies are single points on an interpolated mesh that is twice as fine, extrapolated from 0.15 eV of smearing to none, each with a search for lower electronic and magnetic states at 0.27 Å⁻¹. PBEsol and RPBE take those structures, scaled to their own volumes of the crystal. The smooth cutoff's middle is 360 eV in r²SCAN and 360 eV in the others.", "lab_check": "This method missed its lab check. The main method differed from 11 measured barriers of a metal's own adatom, on faces of Al, Cu, Ir, Rh and W, by 22% on average (9 too high), and gave no value for 1 more. Our limit for passing is 20%. Vacancies, formation energies and compounds' faces are unchecked.", "our_tests": "In r²SCAN, on pure metals, larger slabs moved 47 defects' easiest barriers on average by 5% of their mean size (0.29 eV at most, and 8 by over 10%), their formation energies by 10% (0.22 eV, and 22), and 39 activation energies by 4% (0.28 eV, and 7). Denser k-points moved barriers and activation energies by under 1% on average, and δD's prefactor by up to twofold. Compounds' faces weren't tested so. A search can miss a lower form or route. ", "about": "As this defect travels it carries 1 Lu atom the other way. A migration barrier is the highest saddle of the lowest route found on which the defect advances without end, over the lowest form that has the same atoms, which needn't lie on that route. How much it carries depends on its number too, so the activation energy adds its formation energy, with atoms taken from or given to the bulk. That is an effective energy at 300 °C, with the chemical potentials that the bulk's single defects set at the exact composition. δD is its number per area in equilibrium, with its vibrations' entropy, times its diffusion coefficient and an atom's volume, on a terrace with no steps or thermal expansion. Neither δD nor the activation energy is given where it forms for under 0.15 eV in this slab, since a face with so cheap a defect wouldn't stay as it was cut. Rates are from classical harmonic transition-state theory, with the forms in equilibrium with each other, and are poor for barriers under about 0.15 eV. All methods use r²SCAN's vibrations of all the free atoms, in which any mode under 0.7 THz counts as that, but for a saddle's unstable one. Diffusion is that of a walk on the listed hops. A hop with no prefactor of its own takes that of r²SCAN's limiting one, and a form with no vibrations of its own takes the entropy of r²SCAN's lowest. The walk's count of parallel paths can be threefold off. The temperatures stand for a working chip, an accelerated test and the hottest step in making its wiring, at zero pressure. The current's force isn't calculated here. Lengths are in Å, volumes in Å³, charges in e and moments in μB. Bader charges are rough, and are left out where the program found their basins unstable.", "search": {"about": "The potential tried hops of near atoms of either element into an empty site, and of two in a chain where one alone fell back. The defect had to stay within about 5 Å across, with at most three further misplaced atoms or empty sites, and no deeper than 1.6 Å. That width left out its displaced neighbours. A second search, from another seed, went on from the first. It sought no saddle over 7 eV. r²SCAN screened the likely hops by single points, and refined the lowest routes by climbing-image elastic bands.", "on the potential": {"forms": 4, "elastic bands": 11}, "in r²SCAN": {"single points": 7, "relaxations": 4, "elastic bands": 4}}, "supercell": [[8.3198, -8.3198, 0.0], [8.3198, 8.3198, 0.0], [0.0, 0.0, 23.0]], "top layers of the clean face, in r²SCAN": {"Al": {"mean Bader charge": -0.9}, "Lu": {"mean Bader charge": 1.29}}, "forms, with energies over each method's lowest": [{"form": 1, "energy, eV": {"r²SCAN": 0.0, "PBEsol": 0.0, "RPBE": 0.0}, "in r²SCAN": {"parts": [{"part": "Lu vacancy", "site's depth under the top": 0.0, "neighbours": {"Al": "4 at 2.87, 4 at 2.92"}, "neighbours in the perfect cell": {"Al": "4 at 2.95, 4 at 3.00"}, "neighbours' mean Bader charges": {"Al": -0.46}}], "structure": {"elements, in order": "Al24Lu8Al32Lu15", "positions": [[2.08, 2.08, 6.5], [2.08, 0.0, 8.58], [8.3198, -6.2399, 8.58], [6.2399, -2.08, 6.5], [6.2399, -4.1599, 8.58], [4.1599, -2.08, 8.58], [6.2399, 2.08, 6.5], [6.2399, 0.0, 8.58], [4.1599, 2.08, 8.58], [6.2399, 6.2399, 6.5], [6.2399, 4.1599, 8.58], [12.4798, -2.08, 8.58], [10.3998, -2.08, 6.5], [10.3998, -4.1599, 8.58], [8.3198, -2.08, 8.58], [10.3998, 2.08, 6.5], [10.3998, 0.0, 8.58], [8.3198, 2.08, 8.58], [2.08, -2.08, 6.5], [10.3998, 4.1599, 8.58], [8.3198, 6.2399, 8.58], [6.2399, -6.2399, 6.5], [14.5597, 0.0, 8.58], [12.4798, 2.08, 8.58], [0.0, 0.0, 6.5], [4.1599, -4.1599, 6.5], [4.1599, 0.0, 6.5], [4.1599, 4.1599, 6.5], [8.3198, -4.1599, 6.5], [8.3198, 0.0, 6.5], [8.3198, 4.1599, 6.5], [12.4798, 0.0, 6.5], [2.0745, 2.0745, 10.7067], [2.0292, 0.0002, 12.8708], [8.32, -6.2906, 12.8708], [2.0267, 2.0268, 14.7507], [6.237, -2.0828, 10.7005], [6.2432, -4.1825, 12.8175], [4.1373, -2.0766, 12.8175], [6.236, -2.0839, 14.6978], [6.2371, 2.0829, 10.7006], [6.2335, 0.0001, 12.7993], [4.1374, 2.0768, 12.8174], [6.236, 2.0841, 14.6976], [6.2454, 6.2455, 10.7068], [6.2433, 4.1827, 12.8174], [12.5026, -2.0766, 12.8174], [6.2932, 6.2934, 14.7504], [10.4027, -2.0828, 10.7006], [10.3965, -4.1825, 12.8174], [8.3199, -2.0864, 12.7993], [10.4039, -2.084, 14.6976], [10.4027, 2.0829, 10.7006], [10.4063, 0.0001, 12.7992], [8.3199, 2.0865, 12.7993], [10.4039, 2.0841, 14.6976], [2.0745, -2.0743, 10.7069], [10.3966, 4.1828, 12.8175], [8.3201, 6.2906, 12.8707], [2.0267, -2.0265, 14.7504], [6.2454, -6.2453, 10.7068], [14.6102, 0.0001, 12.8708], [12.5026, 2.0768, 12.8174], [6.2933, -6.2932, 14.7505], [0.0001, 0.0001, 10.6688], [4.16, -4.1598, 10.6879], [4.16, -4.1598, 14.9775], [4.1578, 0.0001, 10.6831], [4.1813, 0.0002, 14.9771], [4.16, 4.16, 10.6879], [4.1601, 4.16, 14.9773], [8.3199, -4.1621, 10.6831], [8.3199, -4.1386, 14.9771], [8.3199, 0.0, 10.6899], [8.3199, 0.0001, 14.9463], [8.3199, 4.1621, 10.6831], [8.3199, 4.1388, 14.977], [12.4819, 0.0001, 10.683], [12.4585, 0.0001, 14.977]]}}}, {"form": 2, "energy, eV": {"r²SCAN": 1.08, "PBEsol": 0.94, "RPBE": 0.9}, "in r²SCAN": {"parts": [{"part": "Al vacancy", "site's depth under the top": 0.2}, {"part": "Al on Lu's site", "site's depth under the top": 0.0}], "the parts' distances from each other, from an antisite's lattice site": [2.95]}}, {"form": 3, "energy, eV": {"r²SCAN": 1.93, "PBEsol": 1.75, "RPBE": 1.65}, "in r²SCAN": {"parts": [{"part": "Lu vacancy", "site's depth under the top": 0.0}, {"part": "Al on Lu's site", "site's depth under the top": 0.0}, {"part": "Lu on Al's site", "site's depth under the top": 0.2}], "the parts' distances from each other, from an antisite's lattice site": [4.16, 2.95, 2.95], "other atoms far off any site, with that distance": [["Lu", 0.73]]}}, {"form": 4, "energy, eV": {"r²SCAN": 2.35, "PBEsol": 2.14, "RPBE": 1.98}, "in r²SCAN": {"parts": [{"part": "Al vacancy", "site's depth under the top": 0.2}, {"part": "Al on Lu's site", "site's depth under the top": 0.0}, {"part": "Al on Lu's site", "site's depth under the top": 0.0}, {"part": "Lu on Al's site", "site's depth under the top": 0.2}], "the parts' distances from each other, from an antisite's lattice site": [2.95, 2.95, 4.16, 4.16, 2.95, 2.95], "other atoms far off any site, with that distance": [["Lu", 0.62]]}}], "hops, with energies likewise": [{"hop": 1, "from form": 1, "to form": 2, "moves": ["Al goes 2.83 Å, from Al's site to Lu's site"], "saddle, eV": {"r²SCAN": 1.24, "PBEsol": 1.04, "RPBE": 1.04}}, {"hop": 2, "from form": 3, "to form": 2, "moves": ["Lu goes 2.57 Å, from Al's site to Lu's site"], "saddle, eV": {"r²SCAN": 2.05, "PBEsol": 1.82, "RPBE": 1.73}}, {"hop": 3, "from form": 3, "to form": 4, "moves": ["Al goes 2.7 Å, from Al's site to Lu's site"], "saddle, eV": {"r²SCAN": 2.57, "PBEsol": 2.29, "RPBE": 2.16}, "r²SCAN Vineyard prefactor from form 1, THz": 1800.0}], "directions": {"in any direction": {"the hops in one period of r²SCAN's route, each in some orientation and sense": [3, 3, 2, 1, 1, 2], "limiting hop": {"r²SCAN": 3, "PBEsol": 3, "RPBE": 3}, "migration barrier, eV": {"r²SCAN": 2.57, "PBEsol": 2.29, "RPBE": 2.16, "spread": "0.42 eV, or 18% of their mean size"}, "activation energy, with its formation, eV": {"r²SCAN": 3.16, "PBEsol": 2.87, "RPBE": 2.66, "spread": "0.49 eV, or 17% of their mean size"}, "rates": {"r²SCAN unstable mode, i THz": 2.9, "r²SCAN Vineyard prefactor from form 1, in the fixed cell, THz": 1800.0, "doubt": "This prefactor is over a hundred times our hops' median. Higher saddles tend to have larger ones, as they soften more of the vibrations. We haven't tested whether the harmonic approximation holds there, so these rates may be far off.", "log10 of the passages over one such saddle each way, per second, over the number of defects in the lowest form": {"100 °C": {"r²SCAN": -19.5, "PBEsol": -15.6, "RPBE": -13.9, "spread": 5.6}, "300 °C": {"r²SCAN": -7.4, "PBEsol": -4.9, "RPBE": -3.7, "spread": 3.7}, "400 °C": {"r²SCAN": -4.0, "PBEsol": -1.9, "RPBE": -0.9, "spread": 3.1}}}, "log10 of the defect's own diffusion coefficient at 300 °C, in cm²/s": {"r²SCAN": -22.1, "PBEsol": -19.6, "RPBE": -18.5}, "log10 of δD, in cm³/s": {"100 °C": {"r²SCAN": -49.5, "PBEsol": -45.9, "RPBE": -43.0, "spread": 6.5}, "300 °C": {"r²SCAN": -34.6, "PBEsol": -32.3, "RPBE": -30.4, "spread": 4.2}, "400 °C": {"r²SCAN": -30.5, "PBEsol": -28.5, "RPBE": -26.9, "spread": 3.6}}, "limiting saddle, in r²SCAN": {"moving atoms": [{"element": "Al", "off the straight line": 0.39, "neighbours": {"Al": "1 at 2.68, 1 at 2.74, 1 at 2.79, 1 at 3.41", "Lu": "1 at 2.99, 1 at 3.39"}, "Bader charge": -0.23}], "structure": {"elements, in order": "Al24Lu8Al32Lu15", "positions": [[2.08, 2.08, 6.5], [2.08, 0.0, 8.58], [8.3198, -6.2399, 8.58], [6.2399, -2.08, 6.5], [6.2399, -4.1599, 8.58], [4.1599, -2.08, 8.58], [6.2399, 2.08, 6.5], [6.2399, 0.0, 8.58], [4.1599, 2.08, 8.58], [6.2399, 6.2399, 6.5], [6.2399, 4.1599, 8.58], [12.4798, -2.08, 8.58], [10.3998, -2.08, 6.5], [10.3998, -4.1599, 8.58], [8.3198, -2.08, 8.58], [10.3998, 2.08, 6.5], [10.3998, 0.0, 8.58], [8.3198, 2.08, 8.58], [2.08, -2.08, 6.5], [10.3998, 4.1599, 8.58], [8.3198, 6.2399, 8.58], [6.2399, -6.2399, 6.5], [14.5597, 0.0, 8.58], [12.4798, 2.08, 8.58], [0.0, 0.0, 6.5], [4.1599, -4.1599, 6.5], [4.1599, 0.0, 6.5], [4.1599, 4.1599, 6.5], [8.3198, -4.1599, 6.5], [8.3198, 0.0, 6.5], [8.3198, 4.1599, 6.5], [12.4798, 0.0, 6.5], [2.0847, 2.0681, 10.7372], [2.1297, -0.0126, 12.8454], [8.4142, -6.2205, 12.9001], [0.0131, -0.1649, 14.6359], [6.2344, -2.0817, 10.7107], [6.2667, -4.1573, 12.8154], [4.1733, -2.106, 12.7308], [6.1635, -1.9546, 14.7486], [6.2137, 2.0835, 10.702], [6.1641, 0.0282, 12.8301], [4.0864, 2.0602, 12.8752], [5.9266, 1.8892, 14.869], [6.2433, 6.2328, 10.7215], [6.1996, 4.1339, 12.7966], [12.5096, -2.0565, 12.7955], [6.3365, 6.3202, 14.7366], [10.4014, -2.0734, 10.7221], [10.4141, -4.2499, 12.9184], [8.3064, -2.0503, 12.8002], [10.4136, -2.0283, 14.6749], [10.3975, 2.0902, 10.7295], [10.4042, 0.0378, 12.7896], [8.2778, 2.0639, 12.7904], [10.4093, 2.1412, 14.6916], [2.0831, -2.0796, 10.7104], [10.3883, 4.2167, 12.8557], [8.3113, 6.1748, 12.7903], [3.6897, -0.8035, 15.0172], [6.2617, -6.2317, 10.7194], [14.5611, 0.038, 12.798], [12.5172, 2.0947, 12.8138], [6.4123, -6.2893, 14.814], [0.0079, -0.005, 10.6867], [4.1619, -4.1717, 10.686], [4.2303, -4.1523, 14.9519], [4.1537, -0.0009, 10.6384], [2.1554, 1.7468, 15.3031], [4.1425, 4.1657, 10.6877], [4.2439, 4.3107, 15.0097], [8.337, -4.1567, 10.7004], [8.2735, -3.9941, 15.0159], [8.3122, 0.0055, 10.6834], [8.3431, 0.0553, 14.9541], [8.3132, 4.1476, 10.6865], [8.1788, 4.0285, 14.9637], [12.4872, 0.0123, 10.6845], [12.4717, 0.0404, 14.9594]]}}}}, "for reference, copper's vacancy on (111), calculated alike": {"migration barrier, eV": {"r²SCAN": 0.74, "PBEsol": 0.75, "RPBE": 0.63}, "activation energy, with its formation, eV": {"r²SCAN": 1.61, "PBEsol": 1.68, "RPBE": 1.35}}, "doubts": ["Some of these results are doubtful; see the notes after them."], "notes_on_the_results": {"doubts": ["The search found other magnetic states, lower by up to 0.02 eV in r²SCAN. Their energies are used, but their structures weren't relaxed again. r²SCAN tends to overstate metals' magnetism."]}, "run_times": ["r²SCAN relaxation of the crystal, and its stresses in each functional, in the DFT code (4 atoms): 30 s on 16 vCPUs (AMD EPYC).", "r²SCAN relaxation of the clean face in the DFT code (10 atoms): 19 s on 16 vCPUs (Intel Xeon).", "r²SCAN relaxation, 4 runs (79 to 80 atoms): 17 to 149 s each on 16 vCPUs (AMD EPYC, Intel Xeon, Intel Xeon 6975P-C).", "r²SCAN single point, with a search for lower electronic states, in the DFT code (80 atoms): 193 s on 16 vCPUs (AMD EPYC).", "PBEsol single point, with a search for lower electronic states, in the DFT code (80 atoms): 92 s on 16 vCPUs (AMD EPYC).", "RPBE single point, with a search for lower electronic states, in the DFT code (80 atoms): 113 s on 16 vCPUs (AMD EPYC 9R45).", "r²SCAN vibrations in the DFT code (80 atoms): 268 s on 16 vCPUs (AMD EPYC).", "search for forms and paths on a learned potential, 2 runs (79 atoms): 278 to 292 s each on 16 vCPUs (AMD EPYC).", "r²SCAN single points on proposed structures in the DFT code, 2 runs (79 atoms): 30 to 225 s each on 16 vCPUs (AMD EPYC).", "r²SCAN climbing-image elastic band in the DFT code, 4 runs (79 atoms): 22 to 38 s each on one H100.", "r²SCAN relaxation (79 atoms): 18 s on one H100.", "r²SCAN single point, with a search for lower electronic states, in the DFT code, 7 runs (79 atoms): 16 to 46 s each on one H100.", "PBEsol single point, with a search for lower electronic states, in the DFT code, 7 runs (79 atoms): 13 to 23 s each on one H100.", "RPBE single point, with a search for lower electronic states, in the DFT code, 7 runs (79 atoms): 15 to 20 s each on one H100.", "r²SCAN vibrations in the DFT code (79 atoms): 61 s on one H100.", "r²SCAN vibrations, for some of the atoms, in the DFT code, 3 runs (79 atoms): 118 to 128 s each on one H100."]}